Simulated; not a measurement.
{"formula": "CuWO4", "space_group": "P-1", "property": "a U for most anions' p and metals' d shells, and the gap", "method": {"name": "ACBN0, starting from the crystal as relaxed in r²SCAN", "program": "Octopus 16.4; Quantum ESPRESSO 7.5", "run_in": "PBEsol+U by ACBN0", "as_run": ["Octopus calculated a U, less its J, for each shell below, from its own orbitals and occupations by ACBN0, self-consistently in PBEsol, starting from the ground state's magnetic order, without spin–orbit coupling and with no atom moved."], "by_quantity": ["band gap: PBEsol with ACBN0's U's"], "in_general": "ACBN0 gives most anions' p shells and most metals' filled or filling d shells a U, from their Hartree–Fock energy, self-consistently in PBEsol without spin–orbit coupling. Its orbitals aren't orthogonalised, which can change gaps by 1 eV. A magnet starts from its ground state's order, and its orbitals' states aren't searched. On 67 crystals, four magnetic, our tests missed measured gaps by 0.5 eV on average, and by up to 2.4. Octopus calculates the U's and the bands, and Quantum ESPRESSO checks the gap with the same U's. Our own scripts read the gaps from them.", "caveats": ["These electrons may settle in several states, and Octopus can't search for the lowest, so the gap may be that of a higher one."]}, "notes": ["Octopus calculated a U, less its J, for each shell below, from its own orbitals and occupations by ACBN0, self-consistently in PBEsol, starting from the ground state's magnetic order, without spin–orbit coupling and with no atom moved.", "The band edges were sought on the k-mesh, and at the ground state's own edges and nearest valleys.", "These electrons may settle in several states, and Octopus can't search for the lowest, so the gap may be that of a higher one."], "values": {"band_gap_by_ACBN0_in_eV": 1.42, "mean_U_of_the_most_electronegative_anion's_p_shell_by_ACBN0_in_eV": 5.8}, "structure": {"cell": {"a": 4.72, "b": 4.874, "c": 5.874, "alpha": 87.78, "beta": 82.03, "gamma": 86.96}, "sites": [["Cu", "2i", 0.0065, 0.2476, 0.3447], ["W", "2i", 0.4779, 0.2551, 0.8279], ["O", "2i", 0.2348, 0.9036, 0.3806], ["O", "2i", 0.2491, 0.4297, 0.649], ["O", "2i", 0.2832, 0.9485, 0.911], ["O", "2i", 0.2858, 0.4289, 0.1206]], "relaxed_in": "r²SCAN", "starting_structure": "a measured one from the Crystallography Open Database"}, "notes_on_the_results": {"notes": ["Hubbard U: Cu 3d 2.65, W 5d 0.56, O1 2p 6.22, O2 2p 5.96, O3 2p 5.33 and O4 2p 5.86 eV. No other shell gets one. A state counts towards a U by its share on that shell, so the U is smaller, often by half, where the shell's band mixes with another.", "Band gap: those U's give 1.42 eV (Quantum ESPRESSO, which checks it, gives 1.45 eV). In plain PBEsol, on the same structure, the gap is 0.47 eV.", "Moments in those shells, with the ground state's in atomic spheres after them: Cu 3d 0.58 (0.68) μB."]}, "run_times": {"this_calculation": ["Octopus, PBEsol ACBN0 self-consistent DFT+U ground state with a second run without U (24 atoms, 32 k-points, 30×36×56 real-space grid, spin-polarised): 3.4 h on 60 vCPUs (Intel Xeon)."]}}